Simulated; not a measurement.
{"formula": "Fe2Co", "space_group": "P-3m1", "property": "electric field gradients and quadrupole couplings", "method": {"name": "r²SCAN", "program": "dft", "known_error": "In our tests on 74 crystals, none a known magnet or with a U, 83 quadrupole couplings lay typically 10% from the measured ones, but small ones can be far off, and in four salts with nearly degenerate d orbitals Fe's Mössbauer splittings were mostly 1.6 to 3 times too large."}, "notes": ["The gradients are for atoms at rest. Vzz is the tensor's principal value of largest size. A coupling is the size of eQVzz/h, for the isotope's tabulated quadrupole moment Q (Stone, IAEA, INDC(NDS)-0833, 2021). A site's number counts its element's sites in the structure's order.", "The gradients are those of the magnetic state, whose order, uneven filling of the orbitals or slight distortion can give a site a gradient or an asymmetry that the structure's symmetry forbids. Where it makes a site's atoms differ, the largest is given. An NQR line leaves out the hyperfine field of that order, which would split it.", "The remaining notes are on the crystal's structure and ground state.", "r²SCAN puts the magnetic metals Cr, Fe and Co too low in energy beside many of their compounds, so one that has been made can seem unstable, most of all where that element is among its competing phases.", "r²SCAN can give a metal moments that are too large, or that the real one lacks, and can choose the wrong order."], "caution": "Some of these results are doubtful; see the notes after them.", "values": {"sites": {"Fe1": {"Vzz_1e21_V_per_m2": 0.66, "asymmetry": 0.0}, "Fe2": {"Vzz_1e21_V_per_m2": -1.46, "asymmetry": 0.0}, "Fe3": {"Vzz_1e21_V_per_m2": 0.87, "asymmetry": 0.0}, "Co": {"Vzz_1e21_V_per_m2": 0.15, "asymmetry": 0.0, "Vzz_axis": "along c (towards a neighbouring Fe)", "isotope": "59Co", "quadrupole_coupling_size_MHz": 1.51, "highest_NQR_line_MHz": 0.325}}}, "structure": {"cell": {"a": 4.01, "c": 4.918}, "sites": [["Fe", "1a", 0, 0, 0], ["Fe", "1b", 0, 0, 0.5], ["Fe", "2d", "1/3", "2/3", 0.1673], ["Co", "2d", "1/3", "2/3", 0.667]], "relaxed_in": "r²SCAN", "starting_structure": "a calculated one from the Alexandria database"}, "ground_state": {"method": "r²SCAN", "program": "dft", "energy_above_hull_meV_per_atom": 6, "magnetic_order": "ferromagnetic"}, "notes_on_the_results": {"notes": ["At Co, a coarser mesh of k-points changes the gradient by 10%.", "By Löwdin's projections, Co's d orbitals hold 7.78 electrons, and dxy + dx²−y² − (dxz + dyz)/2 − dz² is 0.00, with z along the axis of Vzz. These counts move charge from anions to cations, so they compare only between sites with like neighbours, and to about 0.03 electron. A positive imbalance makes Vzz more positive, but uneven p orbitals, which aren't counted, often outweigh it.", "At Fe1, Fe2 and Fe3, a coarser mesh of k-points may change the gradient by up to a quarter, or by 0.04 × 10²¹ V/m² where it is small."]}, "run_times": {"this_property": ["r²SCAN single point with electric field gradients, 2 runs (6 atoms, spin-polarised): 36 s (3,159 k-points) and 60 s (6,174 k-points) on 16 vCPUs (AMD EPYC).", "r²SCAN single point (6 atoms, 1,152 k-points, spin-polarised): 68 s on 4 vCPUs (AMD EPYC).", "Together these used 30 vCPU-minutes."]}}